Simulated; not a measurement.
{"what": "The passage of one Au atom through graphene with a divacancy whose 4 rim atoms are replaced by O.", "series": ["Metals through graphene with a divacancy whose 4 rim atoms are replaced by O (the metal changes)", "Au through openings in graphene (the opening changes)"], "method": "Plane-wave PAW DFT in our DFT code, with a smooth cutoff about 540 eV, Gaussian smearing of 0.05 eV, a dipole correction and a search for lower electronic states at each minimum and top. Structures, and every value that names no other method, are from r²SCAN+rVV10 on a shifted 2×2 k-mesh, at its own lattice constant. The values of HSE06+rVV10, rev-vdW-DF2, RPBE are single points at those structures, and not their own minima or saddles. HSE06's rVV10 has our DFT code's own fitted damping. RPBE has no dispersion. Each value under energies includes the change that r²SCAN+rVV10 gave on a shifted 4×4 k-mesh. The periodic cell is neutral, with one guest, and the sheet free-standing, with no substrate, metal film or field. Energies are static, with no zero-point or thermal terms, and with collinear spin and no spin–orbit coupling.", "search": "The learned potential PET-MAD-S 1.6 proposed the structures: it dropped the atom on up to ten spots of each face (or of one, where they're alike) and put it at 16 random places in the sheet, all within 2.5 Å of the defect's middle, and relaxed 12 ways through, of which 1 had its minima relaxed in DFT. The minima and tops given here were then relaxed in r²SCAN+rVV10, with every atom free and the cell fixed, the tops by a climbing elastic band. The atom was also dropped into the widest channel in r²SCAN+rVV10 itself. The path is the lowest over all those hops, which may be joined through copies by symmetry. Hops that looked far lower than the highest weren't climbed. No path was tried on which the atom stays behind in place of one of the sheet's, so a lower route may exist. The hops include a band down the opening's middle, which r²SCAN+rVV10 climbed with no proposal.", "lab_check": "The barriers are unchecked, as we found no measured one for a metal's passage through a known opening. Against related measurements, mostly on supported sheets or bulk crystals, r²SCAN+rVV10 missed two of our marks. Taking a top under the free atom's energy plus 0.3 eV as passable, it gave 4 of 5 reported outcomes (3 of them inferred with DFT's help), but not the only one that was blocked, Au at bilayer silica. For K on graphene it gave a binding 46% (0.46 eV) stronger, and a height just over 7% lower, than those on graphite, against marks of 25% and 7%. It met our marks on 6 bond lengths in graphene's holes (1.2% off on average; 4 are EXAFS fits of N-doped carbon powders) and on adatoms' sites and magnetism (5 of 6 right, but not Co's site).", "known_errors": "The search can miss a lower path or minimum. A second one, with other random starts and twice the effort, moved 5 of 58 random cases' barriers by over 0.1 eV: one down by 0.4 eV (53%), and four up by 8 to 14%. Another learned potential led DFT to a barrier over 0.1 eV lower in 2 of 27 (by 4 to 5%), and to such a deeper minimum in 1 of 28 (by 7% of its binding). Cells about twice as large moved 10 barriers by 0.05 eV on average (1.5% of their mean, but 45% of the smallest), and their binding energies by up to 7%, though the cases that depend most on the k-mesh weren't among them. In 4 cases VASP, on the same structures, differed by up to 0.02 eV in the barrier (at most 8%) and up to 0.13 eV in the binding energy (29% of that one).", "definitions": "A minimum counts if the guest has pulled none of the sheet's atoms from its place and lies within 3.3 Å of the defect's axis, or else only where no other was found. A landing is the lowest such one that an atom dropped from that side relaxed into, which can lie within the sheet, or at which the proposed paths stopped at over 0.5 Å from the middle on that side, if the way from there has the same top. A barrier is the path's top over that landing, so it leaves out the energy to get away again afterwards. The binding energy is the free atom's and the empty sheet's, less that of the deepest minimum that counts, which needn't lie on the path. A height is over the sheet's middle plane, as that lies about the atom. The solid metal is fcc Au.", "empty_sheet": {"cell": "C66O4", "unstrained_lattice_constant_A": 2.455, "faces_are_alike": true, "widest_straight_channel_radius_to_the_nuclei_A": 1.9, "buckling_A": 0.01, "cell_moment_muB": {"r²SCAN+rVV10": 0.0, "HSE06+rVV10": 0.0, "rev-vdW-DF2": 0.0, "RPBE": 0.0}, "work_function_of_the_upper_face_eV": 3.96, "about": "This is the lowest form that was found from starts near the plain cut. One whose atoms have hopped to other sites could be lower.", "largest_move_as_the_opening_relaxed_A": 0.1}, "free_atom_moment_muB": {"r²SCAN+rVV10": 1.0, "HSE06+rVV10": 1.0, "rev-vdW-DF2": 1.0, "RPBE": 1.0}, "energies": {"barrier_from_above_eV": {"r²SCAN+rVV10": 2.44, "HSE06+rVV10": 2.6, "rev-vdW-DF2": 2.38, "RPBE": 2.09}, "binding_energy_eV": {"r²SCAN+rVV10": 1.1, "HSE06+rVV10": 0.8, "rev-vdW-DF2": 1.07, "RPBE": 0.46}, "top_over_the_free_atom_eV": {"r²SCAN+rVV10": 1.34, "HSE06+rVV10": 1.8, "rev-vdW-DF2": 1.3, "RPBE": 1.63}, "deepest_minimum_over_the_solid_metal_eV": {"r²SCAN+rVV10": 2.71}, "top_over_the_solid_metal_eV": {"r²SCAN+rVV10": 5.15}, "deepest_minimum_over_an_adatom_on_the_perfect_sheet_eV": {"r²SCAN+rVV10": -0.6, "HSE06+rVV10": -0.49, "rev-vdW-DF2": -0.7, "RPBE": -0.67}, "top_over_an_adatom_on_the_perfect_sheet_eV": {"r²SCAN+rVV10": 1.84, "HSE06+rVV10": 2.11, "rev-vdW-DF2": 1.68, "RPBE": 1.42}}, "agreement": {"barrier_from_above": "The 4 functionals span 0.51 eV (21% of r²SCAN+rVV10's value), and agree on the sign.", "binding_energy": "The 4 functionals span 0.64 eV (58% of r²SCAN+rVV10's value), and agree on the sign.", "top_over_the_free_atom": "The 4 functionals span 0.50 eV (37% of r²SCAN+rVV10's value), and agree on the sign."}, "rates": {"about": "log₁₀ of the passages a second of an atom at the upper landing, by Arrhenius's law with an assumed, and not calculated, attempt frequency of 10¹³ per second. It leaves out getting away on the far side, and the atom's leaving by easier ways.", "at_100_C": {"r²SCAN+rVV10": -20.0, "HSE06+rVV10": -22.1, "rev-vdW-DF2": -19.1, "RPBE": -15.2, "spread_in_decades": 6.9}, "at_400_C": {"r²SCAN+rVV10": -5.3, "HSE06+rVV10": -6.5, "rev-vdW-DF2": -4.8, "RPBE": -2.6, "spread_in_decades": 3.8}}, "landing_from_above": {"height_A": 2.35, "nearest_neighbours_A": {"C": [2.11]}, "guest_hirshfeld_moment_muB": 0.0, "guest_bader_charge_e": -0.16, "largest_move_of_a_sheet_atom_A": 0.32, "cell_moment_muB": {"r²SCAN+rVV10": 0.0, "HSE06+rVV10": 1.0, "rev-vdW-DF2": 0.0, "RPBE": 0.0}, "about_the_moments": "On the finer k-mesh r²SCAN+rVV10 gives the cell 0.75 μB, so these moments, and the splitting of any levels, come partly from the coarser one.", "work_function_of_the_upper_face_eV": 4.26}, "top_of_the_path": {"height_A": 2.25, "nearest_neighbours_A": {"C": [1.98]}, "guest_hirshfeld_moment_muB": 0.0, "guest_bader_charge_e": 0.14, "sheet_bonds_opened": ["C–O from 1.38 to 2.55 Å"], "largest_move_of_a_sheet_atom_A": 1.76, "cell_moment_muB": {"r²SCAN+rVV10": 0.0, "HSE06+rVV10": 0.0, "rev-vdW-DF2": 0.0, "RPBE": 0.0}, "about_the_moments": "On the finer k-mesh r²SCAN+rVV10 gives the cell 0.71 μB, so these moments, and the splitting of any levels, come partly from the coarser one.", "work_function_of_the_upper_face_eV": 4.13, "energy_of_bending_the_sheet_alone_eV": 3.63}, "path": {"about": "From above to below, in r²SCAN+rVV10, without the finer mesh. Energies count from the landing from above, and the images' include the smearing's entropy.", "steps": [{"minimum_eV": 0.0, "height_A": 2.35, "nearest_neighbours_A": {"C": [2.11]}}, {"hop": "not climbed, as it looked far lower than the highest"}, {"minimum_eV": 0.29, "height_A": 2.37, "nearest_neighbours_A": {"C": [2.15]}}, {"hop": "climbed", "top_eV": 2.43, "images_height_A": [2.37, 2.42, 2.25, 1.87, 1.24, 0.43, -0.4, -1.15, -2.07], "images_eV": [0.29, 0.66, 2.43, 2.28, 2.13, 1.71, 1.31, 1.09, 0.85], "images_cell_moment_muB": [0, 0, 0, 0, 0, 0, 0, 0, 0]}, {"minimum_eV": 0.85, "height_A": -2.07, "nearest_neighbours_A": {"C": [1.97]}}, {"hop": "not climbed, as it looked far lower than the highest"}, {"minimum_eV": 0.29, "height_A": -2.37, "nearest_neighbours_A": {"C": [2.15]}}, {"hop": "not climbed, as it looked far lower than the highest"}, {"minimum_eV": 0.0, "height_A": -2.35, "nearest_neighbours_A": {"C": [2.11]}}], "higher_paths_tops_eV": [4.29]}, "structures": {"about": "Cartesian positions in Å, from r²SCAN+rVV10, of the guest and of 24 of the sheet's atoms about its way.", "cell": [[14.728, 0.0, 0.0], [-7.364, 12.755, 0.0], [0.0, 0.0, 14.0]], "empty": ["C -1.78 2.49 0.00", "O -0.58 1.81 0.00", "C 1.82 -3.88 0.00", "O 0.58 -1.81 0.00", "C 1.78 -2.49 0.00", "O 1.86 0.41 0.00", "C 3.04 -0.30 0.00", "C 0.63 2.48 0.00", "C 1.84 1.78 0.00", "C 2.98 -1.72 0.00", "C 4.24 -2.45 0.00", "C 4.27 0.37 0.00", "C -4.27 -0.37 0.00", "C -3.07 -3.91 0.00", "C -1.85 -4.61 0.00", "C -4.30 -1.79 0.00", "C -3.06 -2.49 0.00", "C -3.04 0.30 0.00", "O -1.86 -0.41 0.00", "C -2.98 1.72 0.00", "C -0.63 -3.90 0.00", "C 0.59 -4.62 0.00", "C -1.84 -1.78 0.00", "C -0.63 -2.48 0.00"], "landing_from_above": ["Au 1.55 -2.36 2.42", "C -1.77 2.48 0.00", "O -0.57 1.82 0.02", "C 1.81 -3.91 0.07", "O 0.57 -1.83 -0.19", "C 1.74 -2.46 0.32", "O 1.86 0.41 0.07", "C 3.05 -0.30 0.02", "C 0.63 2.48 0.02", "C 1.85 1.78 0.03", "C 2.99 -1.70 0.08", "C 4.24 -2.44 0.05", "C 4.28 0.37 -0.01", "C -4.27 -0.37 -0.03", "C -3.07 -3.91 0.00", "C -1.85 -4.61 0.00", "C -4.30 -1.79 -0.02", "C -3.06 -2.50 -0.02", "C -3.04 0.29 -0.04", "O -1.86 -0.41 -0.07", "C -2.98 1.72 -0.03", "C -0.63 -3.90 -0.01", "C 0.61 -4.62 -0.02", "C -1.84 -1.79 -0.05", "C -0.62 -2.48 -0.05"], "top_of_the_path": ["Au -0.70 -1.94 2.88", "C -1.79 2.47 0.07", "O -0.59 1.80 0.04", "C 1.85 -3.88 0.42", "O 1.41 -1.83 1.55", "C 2.01 -2.44 0.67", "O 1.88 0.38 -0.04", "C 3.08 -0.31 -0.10", "C 0.62 2.46 -0.05", "C 1.84 1.76 -0.09", "C 3.08 -1.72 -0.01", "C 4.29 -2.45 -0.17", "C 4.29 0.38 -0.23", "C -4.31 -0.37 -0.07", "C -3.09 -3.91 -0.08", "C -1.86 -4.59 0.12", "C -4.33 -1.79 -0.18", "C -3.12 -2.50 -0.06", "C -3.10 0.29 0.16", "O -2.00 -0.44 0.50", "C -3.00 1.72 0.11", "C -0.71 -3.88 0.57", "C 0.59 -4.56 0.50", "C -2.00 -1.81 0.42", "C -0.98 -2.54 1.01"]}, "run_times": ["relaxation with r²SCAN+rVV10 in our DFT code (2 atoms): 4 s on 8 vCPUs (AMD EPYC).", "starting structures, relaxed by the learned potential PET-MAD-S 1.6 (70 atoms): 58 s on 4 vCPUs (AMD EPYC).", "r²SCAN+rVV10 relaxations in our DFT code, with searches for lower electronic states, 12 runs (70 to 71 atoms): 95 to 382 s each on 16 vCPUs (AMD EPYC, Intel Xeon).", "a search for resting places and paths, by the learned potential PET-MAD-S 1.6 (71 atoms): 1,398 s on 8 vCPUs (AMD EPYC).", "r²SCAN+rVV10 climbing elastic band in our DFT code, with a search for lower electronic states at its top, 2 runs (71 atoms): 512 to 1,747 s each on 16 vCPUs (AMD EPYC, Intel Xeon).", "single points in our DFT code, with searches for lower electronic states, by r²SCAN+rVV10, rev-vdW-DF2, RPBE, 4 runs (1 to 71 atoms): 37 to 676 s each on 16 vCPUs (AMD EPYC).", "HSE06+rVV10 single point in our DFT code, started from r²SCAN+rVV10's, with searches for lower electronic states, 4 runs (1 to 71 atoms): 15 to 91 s each on one H200.", "single points in our DFT code, with searches for lower electronic states, by r²SCAN+rVV10 (70 atoms): 167 s on 16 vCPUs (AMD EPYC).", "r²SCAN+rVV10 relaxation of the solid metal in our DFT code (1 atoms): 9 s on 8 vCPUs (AMD EPYC)."]}